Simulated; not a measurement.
{"formula": "YOF", "space_group": "P4/nmm", "property": "a calculation that gave no result", "of": {"calculation": "a search for hops in a learned potential", "settings": {"ion": "Y", "by": "interstitial"}}, "method": {"name": "a search for hops in a learned potential, for the crystal as relaxed in r²SCAN", "program": "UPET 0.3.1, and the DFT code"}, "notes": ["The remaining notes are on the crystal's structure and ground state.", "A real form can lie above another if it is made at high pressure or temperature. DFT can also misrank two forms, as r²SCAN puts rutile above anatase, and hcp Co above bcc.", "The gap in r²SCAN is typically 20 to 30% too narrow, by our tests."], "structure": {"origin_choice": 2, "cell": {"a": 3.833, "c": 5.45}, "sites": [["Y", "2c", 0.25, 0.25, 0.2113], ["O", "2a", 0.75, 0.25, 0], ["F", "2b", 0.75, 0.25, 0.5]], "relaxed_in": "r²SCAN", "starting_structure": "a calculated one from the Materials Project"}, "ground_state": {"method": "r²SCAN", "program": "dft", "energy_above_hull_meV_per_atom": 17, "magnetic_order": "none"}, "notes_on_the_results": {"notes": ["No barrier is given for interstitial Y, since the search in the learned potential failed to reach the saddle of a hop that may decide the barrier, and a second search, in PET-OMat, gave no sound path either. So DFT had no sound path to calculate. The search ran in the learned potential PET-MAD, in a supercell of 48 atoms that repeats every 9.4 Å, with the crystal's lattice held. The interstitial and its saddles were then relaxed again in a cell of 288 atoms (15.4 Å), whose energies are given. The potential has no notion of charge. The interstitial is at (0.25, 0.25, 0.73), with 4 O at 2.30 Å and 4 F at 2.34 Å. Energies are counted from the interstitial's lowest form. The lowest hops are one of 3.83 Å along a, with its saddle at 0.06 eV (4.45 in the smaller cell); one in which 2 atoms move together, by 2.85 and 2.60 Å, at 2.69 eV (3.69 in the smaller cell); one of 3.72 Å along ⟨111⟩, at 3.13 eV (4.13 in the smaller cell); one in which 2 atoms move, but not in step, by 2.72 and 2.60 Å, at 3.50 eV; one in which 2 atoms move together, by 2.73 and 2.73 Å, at 3.59 eV. Of 11 candidate hops, 6 were followed to a saddle, and 1 of those proved to be several hops in a row. As the potential relaxes them, without DFT, the hops that it followed to a saddle cross the crystal in the ab plane at 0.06 eV, which fails a check and may be far off. That figure doesn't count as a value. Halfway along, and roughly relaxed by the potential in the smaller cell, one hop whose saddle wasn't reached lies at 0.16 eV. The search broke down there, so that is no result. Its band had its highest image at 5.39 eV when given up, which is no result either. The search was then repeated with PET-OMat as the potential. As the potential relaxes them, without DFT, the hops that it followed to a saddle cross the crystal in the ab plane at 2.68 eV, which is at best an upper limit. That figure doesn't count as a value. Halfway along, and roughly relaxed by the potential in the smaller cell, one hop whose saddle wasn't reached lies at 1.28 eV. The search broke down there, so that is no result. Its band had its highest image at 22.87 eV when given up, which is no result either. Every barrier, place, length and energy here, but the perfect crystal's, comes from structures that the learned potential relaxed and DFT didn't. Fixed settings of the search for hops, unless a run says otherwise: BFGS relaxes the defect's forms to 0.015 eV/Å or for 150 steps, whichever comes first. Each hop is first relaxed halfway along, in up to 5 of the roomiest ways past the atoms in between. Only hops that may bear on a barrier, and a few more, get a band, by one of those ways. Another way gets one only if its middle lies below that band's top, so a lower way can be missed. A band starts with 5 to 9 images between its ends, and has springs of 1 eV/Å² and the improved tangent. FIRE moves it to 0.3 eV/Å or for 25 steps, and then, with its top image climbing and looser limits for the others, to 0.04 eV/Å or for 80 steps. A band that passes a resting place is split there. A top image that hasn't settled is then moved on its own, by BFGS. A hop is given up if its ends relax to other places, if over 0.12 eV/Å is left on its top image, or if an atom jumps over 2.2 Å between images. In a larger cell BFGS relaxes each form and saddle to 0.01 eV/Å or for 110 steps, with a saddle kept from moving along its band. Any band still running 120 minutes into the search is stopped, and so is any relaxation at 180 minutes. Within one search, any second potential only recalculates the energies, with no atom moved, and its figures aren't given here.", "The remaining notes are on the crystal's structure and ground state.", "The crystal lies 17 meV per atom above another structure of this formula, a measured one (COD 2106385) in space group R-3m."]}, "run_times": {"this_calculation": ["The learned potential PET-MAD, relaxations and nudged elastic bands for an interstitial's hops, then single points of the smaller cell in PET-OMat (49 atoms, at least 6 paths, minima and saddles relaxed again with 289 atoms): 60 min on 16 vCPUs (AMD EPYC).", "The learned potential PET-OMat, relaxations and nudged elastic bands for an interstitial's hops, then single points of the smaller cell in PET-MAD (49 atoms, at least 6 paths, minima and saddles relaxed again with 289 atoms): 16 min on 16 vCPUs (AMD EPYC).", "Together these used 20 vCPU-hours."]}}